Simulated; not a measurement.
{"molecule": "HfCl4(PMe3)", "what": "The cross section and rate for the ionisation of tetrachloro(trimethylphosphine)hafnium by electrons, with its polarisability, in the gas", "formula": "C3H9Cl4HfP", "ligands": {"PMe3": "trimethylphosphine"}, "about": "Each species is calculated as one molecule in vacuum, in its lowest form found. Molecules are chosen to fill series, and some have never been made.", "series": ["The ions of MCl4(PMe3), in the gas", "The ions of Hf(PMe3)X4, in the gas", "The ions of HfCl4L (L neutral), in the gas"], "method": {"structure": "The lowest form found of the neutral, a singlet, from starts that the learned potential OrbMol-v2 proposed. It was relaxed in ωB97X-D3(BJ), in PySCF.", "cross_section": "The binary-encounter-Bethe (BEB) model of Kim and Rudd (Phys. Rev. A 50, 3954), a formula with no fitted constant, on the binding and kinetic energies of Hartree–Fock orbitals from PySCF 2.15.1. Those are in def2-TZVP. The level with the largest share (95%) of the orbital that ωB97X-D3(BJ)'s ion lacks is moved to ωB97M-V's vertical ionisation energy, as is any that lies above that, and the others keep Hartree–Fock's energies, which are often too deep. The rates depend strongly on those levels, so they're rougher than the peak. It's the total over all the ions that a collision gives, but leaves out excitation followed by autoionisation. Orbitals of like energies are listed together. Atoms beyond Ne have that basis uncontracted, and SBKJC core potentials, after Huo and Kim (Chem. Phys. Lett. 319, 576). Ionisation from those cores is left out.", "on_G₀W₀'s_levels": "The same sum, on ωB97X-D3(BJ)'s orbitals in that basis, with their binding energies from PySCF's G₀W₀ (density-fitted, by analytic continuation), and with no level moved. Each estimates a band of the photoelectron spectrum, without spin–orbit coupling, though beyond about 20 eV a real band often breaks up into satellites. Levels that DFT puts deeper than 40 eV only keep DFT's energies, and are marked so. A level's make-up is Löwdin's, in the free atoms' orbitals.", "dipole_and_polarisability": "ωB97M-V without its VV10 term, in PySCF, with all electrons in x2c-TZVPPall and diffuse functions. The polarisability is the electronic part alone, from the dipole in small static fields."}, "checks_against_measurements": ["On 1 measured peak cross section of a transition metal's compound, BEB on Hartree–Fock's levels is off by 0.30 Å² (2.0%), but that is too few to judge. BEB on G₀W₀'s levels is off by 9.7%.", "The rates, and the cross sections away from the peak, aren't checked.", "On 23 measured first photoelectron bands of transition metals' compounds (mostly closed shells), G₀W₀ is off by a mean of 0.25 eV (2.6%) and at most 0.7 eV, which passes the limit of 5% that was set beforehand. Their deeper levels aren't checked.", "On 16 measured polarisabilities (of hydrides, halides, three metallocenes and OsO4), ωB97M-V is off by a mean of 0.31 Å³ (3.6%), which passes the limit of 6% that was set beforehand, as do its trends. It had no case like this one, so this counts as unchecked."], "vertical_ionisation_energy_eV": {"ωB97M-V": 9.51, "PBE0-D3(BJ)": 9.2, "r²SCAN-D4": 8.98, "B2GP-PLYP-D3(BJ)": 9.41}, "Hartree–Fock_orbitals_[binding_eV,kinetic_eV,electrons]": [[10.5, 24.6, 2, "moved to the ionisation energy"], [11.9, 23.8, 4], [12.5, 23.3, 2], [13.1, 22.8, 6], [13.3, 22.2, 4], [13.7, 26.8, 6], [14.0, 25.8, 4], [14.8, 22.6, 2], [15.5, 27.6, 2], [16.1, 26.1, 4], [16.9, 23.9, 4], [17.4, 22.1, 2], [20.7, 22.1, 2], [26.5, 33.6, 4], [28.9, 15.9, 6], [29.0, 23.3, 2], [29.5, 15.7, 2], [46.7, 43.1, 6], [83.5, 33.2, 2], [306.3, 435.9, 6]], "BEB_cross_section_Å²": {"10 eV": 0.0846, "12 eV": 0.46, "15 eV": 2.92, "20 eV": 9.43, "30 eV": 18.4, "50 eV": 25.7, "70 eV": 27.1, "100 eV": 26.1, "200 eV": 20.4, "500 eV": 11.8, "1000 eV": 7.1}, "its_peak": {"eV": 72, "Å²": 27.1}, "BEB_rate_coefficient_for_Maxwellian_electrons_m³_per_s": {"kT = 2 eV": {"value": 4.5e-16, "with_the_methods'_highest_and_lowest_ionisation_energies": [4.5e-16, 5.3e-16]}, "kT = 3 eV": {"value": 4.3e-15, "with_the_methods'_highest_and_lowest_ionisation_energies": [4.3e-15, 4.7e-15]}, "kT = 5 eV": {"value": 3.2e-14, "with_the_methods'_highest_and_lowest_ionisation_energies": [3.2e-14, 3.3e-14]}, "kT = 10 eV": {"value": 1.8e-13, "with_the_methods'_highest_and_lowest_ionisation_energies": [1.8e-13, 1.8e-13]}}, "on_G₀W₀'s_levels": {"G₀W₀_levels_[binding_eV,kinetic_eV,electrons,make-up]": [[9.8, 25.1, 2, "37% P 3p, 37% Cl 3p"], [11.1, 24.1, 4, "98% Cl 3p"], [11.6, 23.6, 2, "99% Cl 3p"], [12.2, 22.9, 10, "84% Cl 3p"], [12.6, 25.7, 2, "68% Cl 3p"], [12.8, 27.8, 4, "40% C 2p, 27% Cl 3p"], [12.9, 26.3, 4, "60% Cl 3p"], [13.7, 22.6, 2, "78% Cl 3p"], [14.5, 28.2, 2, "59% C 2p, 39% H 1s"], [15.0, 26.5, 4, "59% C 2p, 35% H 1s"], [15.7, 24.1, 4, "57% C 2p, 29% H 1s"], [16.1, 22.2, 2, "54% C 2p, 27% H 1s"], [18.7, 23.1, 2, "37% C 2p, 26% P 3s"], [23.3, 34.4, 4, "52% C 2s, 35% H 1s"], [24.1, 15.9, 6, "91% Cl 3s"], [24.7, 21.0, 2, "37% Cl 3s, 24% C 2s"], [24.9, 17.7, 2, "48% Cl 3s"], [42.4, 43.1, 6, "98% Hf 5p", "DFT's"], [74.8, 33.7, 2, "98% Hf 5s", "DFT's"], [280.3, 435.5, 6, "99% C 1s", "DFT's"]], "BEB_cross_section_Å²": {"10 eV": 0.0346, "12 eV": 0.634, "15 eV": 4.55, "20 eV": 12.2, "30 eV": 22.3, "50 eV": 29.9, "70 eV": 31.0, "100 eV": 29.6, "200 eV": 22.8, "500 eV": 13.1, "1000 eV": 7.83}, "its_peak": {"eV": 68, "Å²": 31.1}, "BEB_rate_coefficient_for_Maxwellian_electrons_m³_per_s": {"kT = 2 eV": 6.4e-16, "kT = 3 eV": 6e-15, "kT = 5 eV": 4.2e-14, "kT = 10 eV": 2.2e-13}, "agreement": "Its first level, at 9.78 eV, is 3% above ωB97M-V's vertical ionisation energy. Its peak is 15% above that on Hartree–Fock's levels, and its rate at kT = 3 eV is 38% above theirs."}, "in_ωB97M-V": {"dipole_moment_D": 6.5, "mean_polarisability_Å³": 23.7}, "atoms_in_ωB97X-D3(BJ)_Å": "Hf 0.000 0.000 0.000; Cl -1.111 -1.081 1.777; Cl 1.678 -1.603 -0.418; Cl -1.782 0.134 -1.536; Cl 0.636 1.988 1.095; C 1.309 0.272 -3.602; P 1.294 1.233 -2.063; C 3.041 1.593 -1.734; C 0.581 2.834 -2.533; H 1.839 0.810 -4.403; H 1.805 -0.692 -3.417; H 0.273 0.077 -3.913; H 3.113 2.246 -0.852; H 3.566 0.652 -1.514; H 3.516 2.086 -2.595; H 0.609 3.508 -1.665; H -0.469 2.687 -2.825; H 1.135 3.288 -3.368", "run_times": ["ωB97X-D3(BJ) relaxations of a neutral species, with its vibrations, and its single points in four functionals and with spin–orbit coupling, and its ions at that structure, its Hartree–Fock orbitals and its dipole in small fields, in PySCF (18 atoms): 1,154 s on 16 vCPUs (Intel Xeon).", "ωB97X-D3(BJ) single points of a neutral and its cation, with the neutral's Hartree–Fock orbitals and G0W0 levels, in PySCF (18 atoms): 457 s on 16 vCPUs (AMD EPYC)."]}